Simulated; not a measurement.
{"formula": "Li2MnAlS4", "space_group": "P2/m", "property": "refractive index and optical absorption", "method": {"name": "r²SCAN by independent particles, moved to HSE06's gap, without excitons, local fields, phonons or spin–orbit coupling", "program": "dft", "known_error": "We have no test on magnets, and in our tests on 54 other crystals with direct gaps over 1.2 eV, it missed the refractive index measured below the gap by 3% on average."}, "notes": ["HSE06 can hold up moments and open a false gap in a compound that is really a metal, as many with one d electron or a mixed valence are.", "The onsets share the error of HSE06's gap. In our tests on 44 magnetic insulators of 3d metals, HSE06 missed the measured gap, mostly an edge of absorption, by 0.7 eV on average, and was usually too wide.", "The remaining notes are on the crystal's structure and ground state.", "r²SCAN can choose the wrong magnetic order, or give one to a crystal that really has none."], "caution": "Some of these results are doubtful; see the notes after them.", "structure": {"cell": {"a": 6.193, "b": 3.463, "c": 6.394, "beta": 109.91}, "sites": [["Li", "1a", 0, 0, 0], ["Li", "1e", 0.5, 0.5, 0], ["Mn", "1f", 0, 0.5, 0.5], ["Al", "1g", 0.5, 0, 0.5], ["S", "2m", 0.2383, 0, 0.716], ["S", "2n", 0.2737, 0.5, 0.266]], "relaxed_in": "r²SCAN", "starting_structure": "a calculated one from the Alexandria database"}, "values": {"refractive_index_at_long_wavelengths": 3.42, "electronic_permittivity": 11.7, "refractive_index_at_589_nm": 2.56, "refractive_index_at_589_nm_by_polarisation": {"at 19° from a": 2.04, "along b": 2.78, "at 39° from c": 2.81}, "birefringence_at_long_wavelengths": 1.284, "birefringence_at_589_nm": 0.767, "abbe_number": null, "onset_of_direct_absorption_at_1_per_μm_eV": 0.98, "onset_above_band_gap_eV": 0.32, "onset_of_direct_absorption_at_10_per_μm_eV": 0.99, "direct_absorption_at_589_nm_per_μm": 11, "efficiency_of_an_ideal_solar_cell_0.5_μm_thick_by_direct_absorption_percent": 17.5}, "ground_state": {"method": "r²SCAN", "program": "dft", "energy_above_hull_meV_per_atom": 47, "magnetic_order": "antiferromagnetic", "kind_of_order_is_decided_in_this_method": false}, "notes_on_the_results": {"notes": ["Every transition is moved up by 0.66 eV, which makes the least direct gap 0.98 eV, as in HSE06. The band gap in HSE06 is 0.66 eV, and without phonons nothing is absorbed between the two.", "The transition across r²SCAN's least direct gap is weak: its Kane energy 2|p|²/m is 0.80 eV, as a mean over polarisations. No transition at that point up to 3.0 eV higher has a mean Kane energy of 1 eV. But absorption is strong just above that gap, so the transition across the least direct gap doesn't describe the edge.", "Some polarisation reaches 1 per μm at 0.98 eV, and at 1.08 eV all of them do, a spread of 0.10 eV. The first polarisation lies at 15° from a and the last along b, 90° apart.", "Up to 8 eV, the mean ε₂, smoothed by 0.1 eV, has peaks of 16 at 1.1 eV, 3.6 at 2.9 eV and 4.5 at 5.4 eV.", "Light of 589 nm lies above the direct gap, so the index there is the real part of a complex one, which we haven't tested and which can change fast with the wavelength. The mean index rises by 0.4926 from 656 to 486 nm, for an Abbe number of 3.2, which doesn't count, since the crystal absorbs at or near those wavelengths.", "Sunlight (AM1.5G) offers 61.1 mA/cm² above the band gap of 0.66 eV, of which a film 500 nm thick on a mirror, with no reflection at its front, absorbs 49.4 by direct transitions. With only the radiative loss of a perfect absorber with that gap, a film's efficiency would be 17.5%. That is as uncertain as the absorption near the edge.", "The shift exceeds the gap that it corrects, so the strength of the absorption near the edge is uncertain. Where that absorption is strong, the index is uncertain too, even at long wavelengths. In a magnet one shift for all transitions is crude, and those within an ion's own shell, which colour many such crystals, are missing.", "The remaining notes are on the crystal's structure and ground state.", "The magnetic order is undecided, since the lowest states are too close to rank with confidence.", "Against the structure on which the magnetic orders were first compared, the lowest one's relaxation strains the crystal by up to 2.6% and shifts atoms by up to 0.12 Å.", "Calculated moments can open a gap as narrow as this crystal's in one that is really a metal, as r²SCAN's do in TaSe₂, though a real gap may also be wider."]}, "run_times": {"this_property": ["HSE06 single point with band energies, 4 runs (16 atoms, 3×3×3 k-mesh, spin-polarised): from 28 s (bands at 11 k-points) to 42 s (bands at 15 k-points) on 16 vCPUs (Intel Xeon), summing to 2.3 min.", "PBEsol+U single point, 2 runs (16 atoms, 16 k-points, spin-polarised): 8 to 11 s each on 4 vCPUs (Intel Xeon).", "PBEsol+U search for the lowest filling of the orbitals (16 atoms, 16 k-points, spin-polarised, light settings): 20 s on 4 vCPUs (Intel Xeon).", "r²SCAN single point with independent-particle optics (16 atoms, 384 k-points, 112 bands, k·p interpolation between the k-points, spin-polarised): 62 s on 16 vCPUs (Intel Xeon).", "r²SCAN single point with independent-particle optics (16 atoms, 384 k-points, 1 k-point for the optics, 30 empty bands, spin-polarised): 55 s on 16 vCPUs (Intel Xeon).", "Together these used 71 vCPU-minutes."]}}